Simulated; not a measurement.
{"formula": "V3Fe3Al2", "space_group": "R3m", "property": "relaxed structure and formation energy", "method": {"name": "r²SCAN", "program": "dft", "known_error": "On magnetic metals in our tests, it missed measured formation enthalpies by 0.08 eV per atom and volumes by 2% on average. Its competing phases and elements may have used any of our builds. Put on one zero, their energies agreed within 0.13 meV per atom in nine of ten, but about one magnetic run in fifty ended in another state."}, "notes": ["A learned potential took the relaxation's first steps, and DFT finished it. No distortion of lower symmetry was looked for, except any that an order of spins or orbitals brings, so the crystal may be unstable against one.", "The hull is built from a list of measured and predicted phases of these elements, in the same method. Most of those were relaxed by a learned potential and then loosely by DFT, which in a few left the potential's cell as it was.", "In our tests the cohesive energies of 22 transition metals missed by 0.4 eV per atom on average, and a compound carries its elements' errors in proportion.", "A label such as V1 counts that element's sites, in the structure's order.", "The formation energy is relative to bcc V, ferromagnetic bcc Fe and fcc Al.", "Our list of phases has no other structure of this formula, so none was compared.", "r²SCAN puts the magnetic metals Cr, Fe and Co too low in energy beside many of their compounds, so one that has been made can seem unstable, most of all where that element is among its competing phases. In our tests, the formation energies of CoSb, Co₂P, Zr₂Co, HfCo₂, FeGe, FeSi and Cr₃Si lay about 0.1 to 0.2 eV per atom above measured ones, but those of Pt's alloys with Cr or Fe (CrPt₃, FePt, FePt₃ and Fe₃Pt) lay about as far below.", "r²SCAN can give a metal moments that are too large, or that the real one lacks, and can choose the wrong order.", "r²SCAN's large moments on V made several metals' volumes over 5% too large in our tests."], "caution": "Some of these results are doubtful; see the notes after them.", "values": {"formation_energy_eV_per_atom": -0.213, "energy_above_hull_meV_per_atom": 54, "cohesive_energy_eV_per_atom": 4.61, "band_gap_eV": 0.0, "states_at_fermi_level_per_eV_per_atom": 0.03, "unenhanced_sommerfeld_coefficient_mJ_per_K2_per_mol_of_atoms": 0.06, "density_g_per_cm3": 6.43, "volume_Å3_per_atom": 12.08, "magnetic_order": "ferrimagnetic", "kind_of_order_is_decided_in_this_method": true, "net_moment_μB_per_formula_unit": 2.99, "dimensions_of_bonding": 3, "is_polar": true, "nearest_neighbours_Å": {"Fe–Al": 2.43, "V–Fe": 2.45, "V–V": 2.52}, "neighbours": {"V1": "7 Fe (1 at 2.48, 3 at 2.49 and 3 at 2.51 Å), 1 V at 2.57 Å and 6 Al (3 at 2.83 and 3 at 2.86 Å)", "V2": "4 V (3 at 2.52 and 1 at 2.57 Å), 4 Al (3 at 2.54 and 1 at 2.57 Å) and 6 Fe (3 at 2.88 and 3 at 2.90 Å)", "V3": "5 Fe (1 at 2.45, 3 at 2.48 and 1 at 2.58 Å), 3 V at 2.52 Å and 6 Al (3 at 2.90 and 3 at 2.98 Å)", "Fe1": "4 Al (1 at 2.44 and 3 at 2.47 Å), 7 V (3 at 2.51, 1 at 2.58 and 3 at 2.90 Å) and 3 Fe at 2.89 Å", "Fe2": "4 Al (1 at 2.43 and 3 at 2.48 Å), 4 V (1 at 2.45 and 3 at 2.49 Å) and 6 Fe at 2.89 Å", "Fe3": "7 V (4 at 2.48 and 3 at 2.88 Å), 4 Al (3 at 2.52 and 1 at 2.61 Å) and 3 Fe at 2.89 Å", "Al1": "7 Fe (1 at 2.44, 3 at 2.48 and 3 at 2.52 Å) and 7 V (1 at 2.57, 3 at 2.83 and 3 at 2.90 Å)", "Al2": "5 Fe (1 at 2.43, 3 at 2.47 and 1 at 2.61 Å) and 9 V (3 at 2.54, 3 at 2.86 and 3 at 2.98 Å)"}, "shortest_distances_of_other_pairs_Å": {"Al–Al": 3.97}, "lowest_mixture_of_other_formulas": [{"formula": "Fe2VAl", "space_group": "Fm-3m", "share_of_atoms": 0.75, "formation_energy_eV_per_atom": -0.264, "structure_is_from": "the Materials Project"}, {"formula": "V3Al", "space_group": "Fm-3m", "share_of_atoms": 0.25, "formation_energy_eV_per_atom": -0.278, "structure_is_from": "our own calculations"}], "energy_above_that_mixture_meV_per_atom": 54}, "structure": {"cell": {"a": 4.079, "c": 20.116}, "sites": [["V", "3a", 0, 0, 0], ["V", "3a", 0, 0, 0.1275], ["V", "3a", 0, 0, 0.5048], ["Fe", "3a", 0, 0, 0.3764], ["Fe", "3a", 0, 0, 0.6265], ["Fe", "3a", 0, 0, 0.8769], ["Al", "3a", 0, 0, 0.2552], ["Al", "3a", 0, 0, 0.7474]], "relaxed_in": "r²SCAN", "before_relaxation": {"source": "a calculated one from the Alexandria database", "space_group": "R3m", "cell": {"a": 4.097, "c": 20.207}, "sites": [["V", "3a", 0, 0, 0], ["V", "3a", 0, 0, 0.1276], ["V", "3a", 0, 0, 0.5049], ["Fe", "3a", 0, 0, 0.3775], ["Fe", "3a", 0, 0, 0.6272], ["Fe", "3a", 0, 0, 0.8774], ["Al", "3a", 0, 0, 0.2554], ["Al", "3a", 0, 0, 0.7481]]}}, "notes_on_the_results": {"notes": ["The states at the Fermi level are averaged over about 0.1 eV. Its bands overlap so little that this average may be what gives it most of them, so they and the Sommerfeld coefficient are only rough.", "Any gap is under 0.05 eV, as the valence and conduction bands touch or nearly do."]}, "run_times": {"relaxation_and_ground_state": ["The learned potential PET-OMat, first guess at the structure, which DFT may not use (8 atoms): 9 s on 4 vCPUs (AMD EPYC).", "r²SCAN single point, 3 runs (8 atoms, spin-polarised): from 33 s (500 k-points, light settings) to 1.9 min (108 k-points) on 4 vCPUs (AMD EPYC), summing to 3.3 min.", "r²SCAN single point, 6 runs (16 atoms, 256 k-points, spin-polarised, light settings): 37 s to 2.2 min each on 16 vCPUs (AMD EPYC), summing to 5.8 min.", "r²SCAN relaxation, 3 runs (spin-polarised): from 15 s (16 atoms, 98 k-points, 6 steps) to 20 s (8 atoms, 500 k-points, 6 steps) on 16 vCPUs (AMD EPYC), summing to 52 s.", "r²SCAN single point, 16 runs (8 atoms): from 6 s (500 k-points, light settings) to 48 s (864 k-points, spin-polarised) on 4 vCPUs (AMD EPYC), summing to 6.0 min.", "r²SCAN single point, 18 runs (16 atoms, spin-polarised): from 11 s (256 k-points, light settings) to 57 s (250 k-points, light settings) on 16 vCPUs (AMD EPYC), summing to 8.5 min.", "r²SCAN single point with band energies, 5 runs (8 atoms, 864 k-points, spin-polarised): from 14 s (bands at 26 k-points) to 31 s (bands at 419 k-points) on 16 vCPUs (AMD EPYC), summing to 1.9 min.", "r²SCAN single point with band energies (8 atoms, 864 k-points, bands at 11 k-points, spin-polarised): 44 s on 4 vCPUs (AMD EPYC).", "Together these used 5.2 vCPU-hours."]}}